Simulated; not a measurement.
{"formula": "Sr2Ir3AgGe4", "space_group": "P-4m2", "property": "optical response and colour of a metal", "method": {"name": "r²SCAN", "program": "dft", "known_error": "In our tests on 21 metals, its reflectance near 633 nm missed the measured one by 4 percentage points in the median, but by 19 to 28 in copper, TiN and AuAl₂, and in an earlier test by 38 in VN."}, "notes": ["The spectrum is that of independent particles, without local fields or spin–orbit coupling. The free electrons' damping isn't calculated, but taken as 0.1 eV. The transitions between bands are smeared by 0.1 eV, and their lifetimes, which would smooth peaks and dips, are left out.", "A reflectance is a flat surface's at normal incidence, and the colour is that of its mirror reflection in daylight. They and ε are means over polarisations. The film is free-standing and has that mean ε, and the sunlight is AM1.5G. The sphere is far smaller than the wavelength, and a value for a range is a mean over photon energy.", "The lowest plasmon is taken as the first energy at which ε₁ rises through zero with an ε₂ under 2, or under 5 if that zero is sharp. The strongest peak of energy loss can lie far higher. Over 8 eV ε₁ often grazes zero, so the plasmon can be many eV wide, and another zero could have counted. Its energy hasn't been tested against measurement."], "values": {"unscreened_plasma_energy_of_free_electrons_eV": 3.89, "least_unscreened_plasma_energy_over_polarisations_eV": 2.67, "polarisation_of_plasmon_and_onset": "across c", "lowest_plasmon_eV": 14.97, "interband_onset_eV": null, "reflectance_percent": {"450 nm": 46, "550 nm": 55, "633 nm": 63, "650 nm": 65}, "permittivity_at_633_nm": {"ε1": -8.0, "ε2": 10}, "interband_ε2": {"0.5 eV": 89, "0.75 eV": 61, "1 eV": 40, "1.25 eV": 31, "1.5 eV": 22, "2 eV": 10, "3 eV": 6.1, "5 eV": 5.9}, "plasmonic_quality_−ε1/ε2_at_633_nm": 0.78, "colour_CIELAB": {"L*": 79, "a*": -1, "b*": 10, "C*": 10}, "sunlight_absorbed_by_an_opaque_piece_percent": 36, "daylight_through_a_10_nm_film_percent": 38, "width_of_hyperbolic_range_eV": 0.0, "absorption_of_a_small_sphere_in_water_um2_per_um3": {"400 to 700 nm": 29, "700 to 1350 nm": 4.6}, "mean_interband_ε2_from_800_to_2500_nm": 44}, "structure": {"cell": {"a": 4.38, "c": 10.132}, "sites": [["Sr", "2g", 0, 0.5, 0.2556], ["Ir", "1a", 0, 0, 0], ["Ir", "2g", 0, 0.5, 0.6216], ["Ag", "1b", 0.5, 0.5, 0], ["Ge", "1c", 0.5, 0.5, 0.5], ["Ge", "1d", 0, 0, 0.5], ["Ge", "2g", 0, 0.5, 0.8655]], "relaxed_in": "r²SCAN", "starting_structure": "a calculated one from the Alexandria database"}, "ground_state": {"method": "r²SCAN", "program": "dft", "energy_above_hull_meV_per_atom": 113, "magnetic_order": "none"}, "notes_on_the_results": {"notes": ["The free electrons' plasma energy is 3.89 eV (4.4 across c and 2.7 along c). The plasmon is given for light polarised across c, where the crystal conducts best. That polarisation's ε₁ first rises through zero at 2.97 eV, but with an ε₂ of 5.9 that is too damped to count as a plasmon. The lowest zero that is sharp, or has little loss, is the plasmon at 14.97 eV.", "For light polarised across c, the ε₂ of the transitions between bands is already over 1 at 0.3 eV, the lowest energy that is looked at, so no onset is given. A clear window, in which it stays under 1 just above the plasmon, is looked for only where the plasmon lies under 5 eV.", "At 633 nm, depending on the polarisation, it reflects 59% across c and 69% along c, a contrast of 10 points.", "Between 0.5 and 5 eV, a small sphere of it in water absorbs with its most prominent peak at 3.88 eV, where its cross-section for each volume is 52 μm² per μm³ and ε is −0.56 + 5.0i for the polarisation that absorbs most. The sphere's plasmon needs ε₁ near −3.5 and a small ε₂.", "From 2.98 eV to 3.55 eV, ε₁ is negative for one polarisation and positive for another, and that is the widest of several such stretches. But to count as hyperbolic it has to be larger in size than ε₂ in both, and no such range is 0.05 eV wide. Within that stretch it comes nearest at 3.20 eV, where ε is 1.7 + 6.8i across c and −1.7 + 7.0i along c."]}, "run_times": {"this_property": ["r²SCAN single point with independent-particle optics (10 atoms, 294 k-points, 147-point k-mesh for the optics, 159 bands, k·p interpolation between the k-points): 1.8 min on 4 vCPUs (Intel Xeon)."]}}